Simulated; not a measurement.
{"formula": "Y[B(OH)4](SO4)·2H2O", "space_group": "P-1", "property": "electric field gradients and quadrupole couplings", "method": {"name": "r²SCAN+rVV10", "program": "dft", "known_error": "In our tests on 74 crystals, 83 quadrupole couplings of various elements lay typically 10% from the measured ones, and within 25% four times in five, though small ones can be far off."}, "notes": ["The gradients are for atoms at rest. Vzz is the tensor's principal value of largest size. A coupling is the size of eQVzz/h, for the isotope's tabulated quadrupole moment Q (Stone, IAEA, INDC(NDS)-0833, 2021). A site's number counts its element's sites in the structure's order.", "Our tests had no ²H. Where water or a CH₃, NH₃ or NH₄ group turns, a measured coupling is an average, and can be far smaller.", "The remaining notes are on the crystal's structure and ground state.", "The gap in r²SCAN+rVV10 is typically 20 to 30% too narrow, by our tests."], "caution": "Some of these results are doubtful; see the notes after them.", "structure": {"cell": {"a": 5.919, "b": 6.806, "c": 9.979, "alpha": 80.08, "beta": 76.42, "gamma": 88.35}, "sites": [["Y", "2i", 0.0824, 0.3206, 0.2805], ["H", "2i", 0.1838, 0.8024, 0.1169], ["H", "2i", 0.2152, 0.7347, 0.9125], ["H", "2i", 0.2386, 0.4085, 0.962], ["H", "2i", 0.2659, 0.0034, 0.0191], ["H", "2i", 0.4165, 0.7181, 0.5203], ["H", "2i", 0.428, 0.2674, 0.0135], ["H", "2i", 0.4694, 0.6192, 0.2878], ["H", "2i", 0.5012, 0.0365, 0.302], ["B", "2i", 0.4139, 0.6628, 0.7307], ["S", "2i", 0.127, 0.2018, 0.6504], ["O", "2i", 0.016, 0.34, 0.7463], ["O", "2i", 0.0189, 0.0041, 0.7095], ["O", "2i", 0.0834, 0.2724, 0.5114], ["O", "2i", 0.2054, 0.638, 0.8508], ["O", "2i", 0.2633, 0.3018, 0.0375], ["O", "2i", 0.2877, 0.8604, 0.0279], ["O", "2i", 0.3112, 0.6743, 0.6108], ["O", "2i", 0.3797, 0.1934, 0.643], ["O", "2i", 0.4246, 0.5033, 0.2549], ["O", "2i", 0.441, 0.1671, 0.2713]], "relaxed_in": "r²SCAN+rVV10", "starting_structure": "a calculated one from the Open Quantum Materials Database"}, "values": {"sites": {"Y": {"Vzz_1e21_V_per_m2": -6.69, "asymmetry": 0.26}, "H1": {"Vzz_1e21_V_per_m2": 3.48, "asymmetry": 0.13, "isotope": "2H", "quadrupole_coupling_size_MHz": 0.24, "highest_NQR_line_MHz": 0.188}, "H2": {"Vzz_1e21_V_per_m2": 3.1, "asymmetry": 0.07, "isotope": "2H", "quadrupole_coupling_size_MHz": 0.214, "highest_NQR_line_MHz": 0.164}, "H3": {"Vzz_1e21_V_per_m2": 3.19, "asymmetry": 0.13, "isotope": "2H", "quadrupole_coupling_size_MHz": 0.221, "highest_NQR_line_MHz": 0.172}, "H4": {"Vzz_1e21_V_per_m2": 3.97, "asymmetry": 0.1, "isotope": "2H", "quadrupole_coupling_size_MHz": 0.275, "highest_NQR_line_MHz": 0.213}, "H5": {"Vzz_1e21_V_per_m2": 3.71, "asymmetry": 0.09, "isotope": "2H", "quadrupole_coupling_size_MHz": 0.256, "highest_NQR_line_MHz": 0.198}, "H6": {"Vzz_1e21_V_per_m2": 3.49, "asymmetry": 0.1, "isotope": "2H", "quadrupole_coupling_size_MHz": 0.241, "highest_NQR_line_MHz": 0.187}, "H7": {"Vzz_1e21_V_per_m2": 3.85, "asymmetry": 0.08, "isotope": "2H", "quadrupole_coupling_size_MHz": 0.266, "highest_NQR_line_MHz": 0.205}, "H8": {"Vzz_1e21_V_per_m2": 3.58, "asymmetry": 0.1, "isotope": "2H", "quadrupole_coupling_size_MHz": 0.247, "highest_NQR_line_MHz": 0.191}, "B": {"Vzz_1e21_V_per_m2": 0.21, "asymmetry": 0.11, "Vzz_axis": "at 53° to its shortest bond (to O)", "isotope": "11B", "quadrupole_coupling_size_MHz": 0.204, "highest_NQR_line_MHz": 0.102}, "S": {"Vzz_1e21_V_per_m2": -0.7, "asymmetry": 0.18, "isotope": "33S", "quadrupole_coupling_size_MHz": 1.18, "highest_NQR_line_MHz": 0.594}, "O1": {"Vzz_1e21_V_per_m2": 13.9, "asymmetry": 0.18, "isotope": "17O", "quadrupole_coupling_size_MHz": 8.61, "highest_NQR_line_MHz": 2.57}, "O2": {"Vzz_1e21_V_per_m2": 13.9, "asymmetry": 0.07, "isotope": "17O", "quadrupole_coupling_size_MHz": 8.62, "highest_NQR_line_MHz": 2.58}, "O3": {"Vzz_1e21_V_per_m2": 13.9, "asymmetry": 0.08, "isotope": "17O", "quadrupole_coupling_size_MHz": 8.59, "highest_NQR_line_MHz": 2.57}, "O4": {"Vzz_1e21_V_per_m2": 9.51, "asymmetry": 0.75, "isotope": "17O", "quadrupole_coupling_size_MHz": 5.89, "highest_NQR_line_MHz": 1.62}, "O5": {"Vzz_1e21_V_per_m2": -12.4, "asymmetry": 0.83, "isotope": "17O", "quadrupole_coupling_size_MHz": 7.68, "highest_NQR_line_MHz": 2.09}, "O6": {"Vzz_1e21_V_per_m2": -13.3, "asymmetry": 0.84, "isotope": "17O", "quadrupole_coupling_size_MHz": 8.24, "highest_NQR_line_MHz": 2.24}, "O7": {"Vzz_1e21_V_per_m2": 11.7, "asymmetry": 0.86, "isotope": "17O", "quadrupole_coupling_size_MHz": 7.23, "highest_NQR_line_MHz": 1.96}, "O8": {"Vzz_1e21_V_per_m2": 13.7, "asymmetry": 0.04, "isotope": "17O", "quadrupole_coupling_size_MHz": 8.48, "highest_NQR_line_MHz": 2.54}, "O9": {"Vzz_1e21_V_per_m2": 11.7, "asymmetry": 0.81, "isotope": "17O", "quadrupole_coupling_size_MHz": 7.27, "highest_NQR_line_MHz": 1.98}, "O10": {"Vzz_1e21_V_per_m2": 11.4, "asymmetry": 0.89, "isotope": "17O", "quadrupole_coupling_size_MHz": 7.05, "highest_NQR_line_MHz": 1.9}}}, "ground_state": {"method": "r²SCAN+rVV10", "program": "dft", "energy_above_hull_meV_per_atom": 0, "magnetic_order": "none"}, "notes_on_the_results": {"notes": ["By Löwdin's projections, B's p orbital along the axis of Vzz holds 0.58 electrons, and the two across it 0.58 each on average. These counts move charge from anions to cations, so they compare only between sites with like neighbours, and to about 0.03 electron. In our tests an imbalance of under 0.2 electron followed the gradient poorly.", "Where the asymmetry is near 1, Vzz's sign and axis say little."]}, "run_times": {"this_property": ["r²SCAN+rVV10 single point with electric field gradients (42 atoms, 120 k-points): 18 s on 16 vCPUs (Intel Xeon).", "r²SCAN+rVV10 single point (42 atoms, 120 k-points): 51 s on 16 vCPUs (Intel Xeon).", "Together these used 18 vCPU-minutes."]}}